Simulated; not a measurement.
{"formula": "CuIn3P2Te2", "space_group": "P-4m2", "property": "point defect", "of": {"defect": "Te vacancy"}, "method": {"name": "r²SCAN+rVV10 supercell at one k-point, searched from several starting structures in PBEsol, corrected for its size, and set against HSE06's band edges", "program": "VASP 6.6.1, with our DFT code for the band edges and the permittivity, and pydefect 0.10.1 for the correction", "known_error": "Seven anion vacancies' levels were 0.6 eV from measured ones on average; formation energies were 0.5 eV off for Schottky and Frenkel pairs, nearly all in halides, and a like calculation of neutral oxygen vacancies was 0.8 eV off."}, "notes": ["The remaining notes are on the crystal's structure and ground state.", "The ground state's two gaps alone don't show whether spin–orbit coupling has inverted the bands.", "r²SCAN+rVV10 puts Cu's and Ag's filled d levels too high, so such a compound's gap is typically 0.6 to 1.1 eV too narrow, and can close.", "With spin–orbit coupling a gap in r²SCAN+rVV10 is usually too narrow, unless the bands are inverted, so it needn't be nearer the real one than the gap without."], "caution": "Some of these results are doubtful; see the notes after them.", "structure": {"cell": {"a": 4.262, "c": 12.137}, "sites": [["Cu", "1a", 0, 0, 0], ["In", "1d", 0, 0, 0.5], ["In", "2f", 0.5, 0.5, 0.2639], ["P", "2g", 0, 0.5, 0.3817], ["Te", "2g", 0, 0.5, 0.8845]], "relaxed_in": "r²SCAN+rVV10", "starting_structure": "a calculated one, made by putting other elements into a structure from the Materials Project or the Crystallography Open Database and relaxing it with the learned potential PET-OMat"}, "values": {"host_band_gap_eV": 0.8, "stable_charges": [0], "transition_levels": [], "formation_energy_with_fermi_level_at_valence_band_top_eV": {"+2": 2.29, "0": 1.45, "-1": 2.81, "-2": 3.72}, "formation_energy_with_fermi_level_in_mid_gap_eV": 1.45, "growth_for_these_energies": {"favours_the_defect": "most", "chemical_potentials_from_elements_at_0_K_eV": {"Te": -0.4}, "in_equilibrium_with": ["the phases into which the crystal would decompose, in its place", "solid Cu₂P from Alexandria", "solid InP from the Materials Project", "solid InTe (structure by analogy)", "solid CuIn₅Te₈ from the Materials Project"]}}, "ground_state": {"method": "r²SCAN+rVV10", "program": "our DFT code", "energy_above_hull_meV_per_atom": 12, "magnetic_order": "none"}, "notes_on_the_results": {"notes": ["Charges from +2 to −2 were calculated, in a supercell of 48 atoms whose images lie 9.5 Å apart. There, at one mean-value k-point, away from Γ, VASP relaxed 14 defect structures with PBEsol, and then, with r²SCAN+rVV10, the best at each charge that the defect held. A relaxation stops, often at its first step in the second functional, once it is predicted to gain under 4 meV more in the first or 8 meV in the second, and that gain is counted. One that runs out of steps may have up to 50 meV left. The size correction (after Kumagai and Oba) uses a static permittivity of 12.0 to 12.2 by axis, from our DFT code's perturbation theory with r²SCAN. That functional gives this crystal a direct gap of only 0.32 eV, so the permittivity is a rough one, from a coarse k-mesh that avoids the points of high symmetry.", "Aligned by the mean electrostatic potential, HSE06's valence-band top lies 0.38 eV below r²SCAN+rVV10's, and its conduction-band bottom 0.11 eV above r²SCAN+rVV10's, whose gap is 0.31 eV with the supercell's settings. These values leave out spin–orbit coupling, which narrows the ground state's gap by 0.12 eV. Unless it is said below, a deep level stays put while those edges move, so its depth changes by that edge's shift.", "The defect is neutral at every Fermi level, with no level in the gap. No positive state was found to be stable in the gap (though the crossing (+2/0) lies only 0.42 eV inside the valence band).", "At a charge of 0, its 2 nearest Cu (at first 2.55 Å away) move about 0.6 Å outwards, and its 2 nearest In (at first 2.79 Å away) move about 0.5 Å inwards.", "At a charge of −2 it or the atoms near it can rearrange, but the best such structure that was found misses being stable by 0.66 eV where it comes nearest: one In atom nearby moves 2.5 Å, into the empty site, and then has 2 Cu at 2.74 Å, 1 In at 2.94 Å and 1 Te at 3.21 Å.", "These energies put the crystal 12 meV per atom above its competing phases of other formulas, which is within the functional's error, so it is taken as level with them, which narrows the chemical potentials' range or fixes them.", "At a charge of −1, where it isn't stable, the last carriers may be the band's own, which only so small a cell holds near the defect. Only the nearest neighbours are listed, so longer bonds may be left out."]}, "run_times": {"this_property": ["Our DFT code, r²SCAN single point, 2 runs (8 atoms): 10 s (50 k-points) and 14 s (243 k-points) on 4 vCPUs (AMD EPYC).", "Our DFT code, r²SCAN single point with band energies, 4 runs (8 atoms): from 10 s (147 k-points, bands at 4 k-points) to 25 s (100 k-points, bands at 78 k-points) on 4 vCPUs (AMD EPYC), summing to 58 s.", "Our DFT code, HSE06 single point with band energies (8 atoms, 147 k-points, bands at 3 k-points): 2.2 min on 16 vCPUs (AMD EPYC).", "Our DFT code, HSE06 single point (8 atoms, 147 k-points): 69 s on 16 vCPUs (AMD EPYC).", "Our DFT code, r²SCAN DFPT permittivity and Born charges with their ground state (8 atoms, 36 k-points): 4.1 min on 4 vCPUs (AMD EPYC).", "Our DFT code, r²SCAN DFPT Γ-point phonons with their ground state (8 atoms, 36 k-points): 12 min on 4 vCPUs (AMD EPYC).", "pydefect, finite-size charge corrections, 13 runs: 2 s each on 4 vCPUs, summing to 26 s.", "Its runs, timed or not, include those on the perfect crystal, and any on an element, but not those behind its hull of competing phases."]}}